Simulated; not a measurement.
{"step": "Al(dmap)(CH3)* → Al(CH3)* + dmap*", "abbreviations": {"dmap": "1-dimethylamino-2-propoxide, C5H12NO"}, "face": "θ-CuAl₂(001)", "about": "Part of a network of reactions for the thermal atomic layer deposition of CuAl2 on itself. The slab was cut from the crystal at rev-vdW-DF2's lattice (a = 6.044, c = 4.870 Å), and is 7.1 Å thick, with its lowest 55% of atoms held and Al outermost. In rev-vdW-DF2 it had the lowest surface energy of 29 endings of 9 low-index faces that aren't polar, each in its smallest cell, at chemical potentials midway between those of the film's equilibria with its two neighbouring solids. In rev-vdW-DF2's tests of this slab with Cl, CO and an adatom, a finer k-mesh than the energies' moved an energy of adsorption by up to 0.07 eV (5.8%), a wider cell (where the site was the same) by 0.02 eV (1.8%), and more held layers by 0.10 eV (8.0%), where the percentages are of those energies' mean size. The film is taken to be this form of the crystal, though it may grow in another, or be amorphous.", "method": "Plane-wave PAW DFT in our DFT code. rev-vdW-DF2 made the structures and vibrations, from starts that learned potentials proposed, and r²SCAN+rVV10, optB88-vdW and RPBE are single points on those structures. optB88-vdW is close kin to rev-vdW-DF2, so their agreement shows little, and RPBE has no dispersion, so it binds large fragments too weakly. A star marks what is adsorbed. Each fragment is alone in its cell on a clean face, where a film that grows is crowded and rough. Energies are electronic, with no zero-point energy unless they say so. The slab is Al64Cu24, with its lowest 48 atoms held, in a cell of 1.46 nm² by 25 Å, with a dipole correction. Its k-mesh is 3×3 for structures and 3×3 for energies, which are extrapolated from a Gaussian smearing of 0.2 eV. Each energy had a search for lower electronic states. rev-vdW-DF2's also tested for a magnet, and the other methods have spin only where it found one. Wavenumbers are with the slab held still, so by the reduced mass the stretch of a bond to one of its atoms is too low, by up to about half where that atom is much the lighter. Reactants and products are each at their lowest found, and apart, from runs that aren't among those timed here. Atoms count as bonded within 1.22 times the sum of their covalent radii plus 0.1 Å, and hollows of different stacking aren't told apart.", "search": "The learned potential PET-MAD began 32 scans, and refined the lowest, which it also tried at 24 other places. Another learned potential climbed from 32 copies of the lowest tops. DFT tried 3 of the lowest paths, and a lower one may exist. Moves between sites and conformers are taken to be faster than the step. One calculator jumped between all these structures, which is the likely cause of any warning on its trajectory's energy.", "known_errors": ["Against 15 barriers of small molecules on Ru, Rh, Ir and NiAl, derived from measurements (three are those of functionals that match molecular beams, one of them RPBE), the mean absolute error was 0.41 eV (46% of the mean size) in rev-vdW-DF2, 0.50 (55%) in r²SCAN+rVV10, 0.35 (39%) in optB88-vdW and 0.16 (18%) in RPBE. On average rev-vdW-DF2 put the 7 from the gas 0.56 eV (77%) too low, the 5 splittings on the surface 0.29 eV (31%) too low and the 3 recombinations 0.28 eV (22%) too high. In rev-vdW-DF2, 29 differences between them of over 0.2 eV (0.87 on average) were 58% off, and 86% had the right sign. So rev-vdW-DF2 missed our pass mark (0.2 eV and 25%, with differences under 50% off and 85% right in sign). RPBE met it. Trends between faces are barely tested. No measured case had a halogen, a precursor or a large ligand, or was on Mo or a silicide.", "In all 26 whole reactions that were checked against tabulated enthalpies (of metal halides, carbonyls and RuO₄), all four methods put the way from the gaseous precursor to the film too far uphill, by a mean 1.6 to 1.9 eV a molecule (47% to 57% of the mean size). Their spread doesn't show this error, and how it's shared among the steps is unknown.", "A random 162 steps were searched again on PET-MAD alone, about three times as hard and from another seed. In rev-vdW-DF2 its top was over 0.1 eV lower (about 14% of a typical barrier) in 24, and that much higher in 11. Only 10 of the lower ones were converged saddles that lead to the products, and those were at most 0.5 eV lower.", "As a test of the program alone, VASP made r²SCAN+rVV10 single points on the same structures for 1099 steps of smaller fragments without spin. Its barriers differed from our DFT code's by a mean 0.004 eV (0.6% of their mean size), and by at most 0.03."], "outcome": "The top is a saddle that was converged on DFT's forces, with a negative curvature along its mode. DFT relaxations from its two sides gave the structures before and after it. Those could stop at 0.05 eV/Å, so either may be a shelf and no true minimum.", "top_above_the_reactants_eV": {"rev-vdW-DF2": 0.88, "r²SCAN+rVV10": 0.82, "optB88-vdW": 0.89, "RPBE": 0.94, "range": "0.12 eV, 14% of their mean size (0.07 eV without RPBE)"}, "reaction_energy_eV": {"rev-vdW-DF2": 0.22, "r²SCAN+rVV10": 0.01, "optB88-vdW": 0.31, "RPBE": 0.35, "range": "0.34 eV, 153% of their mean size (0.30 eV without RPBE)", "signs": "too near zero to tell"}, "rates": {"about": "By transition-state theory, at kT/h over the highest in free energy of the top and the two sides, with no tunnelling, diffusion or count of equivalent paths. Where two fragments meet, a constant is per site, and is to be multiplied by both coverages. The adsorbate's atoms vibrate harmonically on a rigid slab, with imaginary modes and those under 50 cm⁻¹ raised to that, which understates the entropy of what is loosely bound.", "°C": [200, 300, 400], "forward": {"rev-vdW-DF2_zero_point_change_to_the_top_eV": -0.03, "rev-vdW-DF2_prefactor_over_the_top_at_300_°C_per_s": "4.0e+12", "log10_rate_constant_per_s": {"rev-vdW-DF2": [3.6, 5.2, 6.3], "r²SCAN+rVV10": [4.2, 5.7, 6.7], "optB88-vdW": [3.4, 5.1, 6.2], "RPBE": [2.9, 4.6, 5.8], "range": [1.3, 1.1, 0.9], "range_without_RPBE": [0.8, 0.6, 0.5]}}, "backward": {"rev-vdW-DF2_zero_point_change_to_the_top_eV": -0.01, "rev-vdW-DF2_prefactor_over_the_top_at_300_°C_per_s": "8.1e+11", "log10_rate_constant_per_s": {"rev-vdW-DF2": [5.0, 6.2, 7.1], "r²SCAN+rVV10": [3.4, 4.9, 5.9], "optB88-vdW": [5.8, 6.9, 7.6], "RPBE": [5.7, 6.8, 7.6], "range": [2.4, 2.0, 1.7], "range_without_RPBE": [2.4, 2.0, 1.7]}}}, "in_rev-vdW-DF2": {"apart": {"Al(dmap)(CH3)*": "Al to 3 Al; O to 1 Al", "Al(CH3)*": "Al to 4 Al and 1 Cu", "dmap*": "O to 2 Al; N to 1 Al"}, "along_the_path": {"before": {"eV_against_the_top_on_the_structures_mesh": -0.61, "parting_Al1–O12_Å": 1.88, "bonded": "Al to 3 Al and 1 Cu; O to 1 Al; N to 1 Al"}, "top": {"eV_against_the_top_on_the_structures_mesh": 0.0, "parting_Al1–O12_Å": 2.81, "bonded": "Al to 3 Al and 1 Cu; O to 1 Al; N to 1 Al"}, "after": {"eV_against_the_top_on_the_structures_mesh": -0.05, "parting_Al1–O12_Å": 3.42, "bonded": "Al to 3 Al and 2 Cu; O to 1 Al; N to 1 Al"}}, "at_the_top": {"bonds_to_the_slab_Å": {"Al1–Al(s)": [2.57, 2.64, 2.95], "Al1–Cu(s)": [2.62], "O12–Al(s)": [1.77], "N16–Al(s)": [2.13]}, "own_bonds_Å": {"Al1–C2": 1.99, "C6–C10": 1.53, "C10–O12": 1.41, "C10–C13": 1.54, "C13–N16": 1.5, "N16–C17": 1.49, "N16–C21": 1.49}, "bader_charge_e": "not given, as its basins were doubtful", "work_function_eV": {"clean": 4.06, "with_it": 3.29}, "d_band_centre_of_the_bonded_atoms_when_clean_eV": -3.8, "largest_move_of_a_slab_atom_Å": 1.27, "wavenumbers_cm-1": "62i 54 60 70 88 98 125 130 154 167 174 205 223 240 258 271 278 309 319 409 441 482 510 579 587 621 652 811 863 894 944 972 987 1050 1075 1081 1108 1142 1147 1166 1207 1272 1287 1323 1346 1360 1384 1394 1403 1405 1422 1426 1431 1434 1442 1445 1452 2799 2910 2918 2920 2922 2936 2997 2998 3004 3006 3013 3015 3021 3021 3034", "structure_Å": "Al1 0.00 0.00 1.09; C2 0.14 0.36 3.04; H3 -0.85 0.43 3.52; H4 0.71 -0.45 3.52; H5 0.67 1.31 3.22; C6 0.14 -3.58 4.08; H7 0.45 -2.61 4.50; H8 -0.29 -4.19 4.89; H9 1.03 -4.08 3.69; C10 -0.86 -3.38 2.95; H11 -1.19 -4.38 2.60; O12 -0.26 -2.68 1.88; C13 -2.09 -2.59 3.44; H14 -1.89 -1.52 3.25; H15 -2.24 -2.73 4.52; N16 -3.39 -2.93 2.78; C17 -4.38 -1.89 3.17; H18 -5.37 -2.14 2.76; H19 -4.44 -1.83 4.27; H20 -4.07 -0.91 2.77; C21 -3.87 -4.24 3.29; H22 -3.96 -4.20 4.39; H23 -4.85 -4.47 2.84; H24 -3.16 -5.03 3.01; Cu(s) 1.13 -1.26 -0.91; Al(s) 2.18 0.89 -0.11; Al(s) -2.16 -0.74 -0.11; Al(s) 0.22 2.73 -0.02; Al(s) 0.13 -3.27 0.26; Al(s) -3.35 -2.90 0.64"}}, "notes_on_the_results": {"doubts": ["The top moves an atom of the slab by 1.27 Å, so it doesn't simply lie on the face as that was cut."]}, "run_times": ["a search for a fragment's poses with the learned potential PET-MAD (112 atoms): 951 s on 16 vCPUs (AMD EPYC).", "a search for a step's saddles with the learned potential PET-MAD (112 atoms): 2,700 s on 16 vCPUs (AMD EPYC).", "rev-vdW-DF2 search for a saddle and its ends in our DFT code, with the learned potential PET-MAD choosing the steps (112 atoms): 1,570 s on 16 vCPUs (Intel Xeon).", "rev-vdW-DF2 relaxation of a slab in our DFT code (88 atoms): 45 s on 16 vCPUs (AMD EPYC).", "rev-vdW-DF2 single point on a slab in our DFT code, with a search for lower electronic states, 3 runs (88 to 112 atoms): 29 to 260 s each on 16 vCPUs (AMD EPYC).", "r²SCAN+rVV10 single point on a slab in our DFT code, with a search for lower electronic states, 2 runs (88 to 112 atoms): 112 to 445 s each on 16 vCPUs (AMD EPYC, Intel Xeon).", "optB88-vdW single point on a slab in our DFT code, with a search for lower electronic states, 2 runs (88 to 112 atoms): 32 to 336 s each on 16 vCPUs (AMD EPYC, Intel Xeon).", "RPBE single point on a slab in our DFT code, with a search for lower electronic states, 2 runs (88 to 112 atoms): 34 to 58 s each on 16 vCPUs (AMD EPYC, Intel Xeon).", "searches for saddles and their ends with a learned potential, and not DFT (112 atoms): 27 s on one shared H100.", "rev-vdW-DF2 force constants of an adsorbate by finite differences in our DFT code, 4 runs (112 atoms): 1,184 to 2,744 s each on 16 vCPUs (AMD EPYC, Intel Xeon)."]}